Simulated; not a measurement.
{"formula": "CsDyZnTe3", "space_group": "Cmcm", "property": "the gap and the moments in a hybrid functional", "method": {"name": "a hybrid functional, starting from the crystal as relaxed in r²SCAN+rVV10", "program": "dft", "settings": {"hybrid": "r2SCAN0"}, "run_in": "r²SCAN0", "as_run": ["The DFT code calculated the crystal as relaxed in r²SCAN+rVV10, with no atom moved, in r²SCAN0, which has 25% exact exchange at every range, with the rest of exchange and correlation from r²SCAN."], "in_general": "Bands and any moments are made self-consistent in the hybrid from the ground state's magnetic order, with atoms held and without spin–orbit coupling. The less a crystal screens, the more exact exchange it needs. In our tests against 125 nonmagnetic solids' measured gaps, HSE06 was mostly nearer where PBE0 gave under 5 eV, which averaged 0.5 too wide. PBE0 was nearer above. Beyond 6.5 eV both fell short. The DFT code gives the levels and the moments, and our own scripts find the band edges among them.", "caveats": ["The 4f electrons of Dy are held in the core, so these bands lack their levels, some of which may really lie inside a gap.", "Spin–orbit coupling, which is left out, may narrow this gap. In our tests on 257 tellurides, pooled over methods from PBE and r²SCAN to hybrids and G₀W₀, it took 0.2 eV off the gap in the median, and up to 0.6.", "Our PAW files hold the 4f electrons of Dy in the core, as those of a trivalent ion, so its 4f moments and levels are left out unless a method treats that shell by name."]}, "notes": ["The DFT code calculated the crystal as relaxed in r²SCAN+rVV10, with no atom moved, in r²SCAN0, which has 25% exact exchange at every range, with the rest of exchange and correlation from r²SCAN.", "The 4f electrons of Dy are held in the core, so these bands lack their levels, some of which may really lie inside a gap."], "structure": {"cell": {"a": 4.376, "b": 16.74, "c": 11.604}, "sites": [["Cs", "4c", 0, 0.2556, 0.25], ["Dy", "4a", 0, 0, 0], ["Zn", "4c", 0, 0.5402, 0.25], ["Te", "4c", 0, 0.9419, 0.25], ["Te", "8f", 0, 0.377, 0.557]], "relaxed_in": "r²SCAN+rVV10", "starting_structure": "a measured one from the Crystallography Open Database"}, "values": {"band_gap_by_r²SCAN0_in_eV": 2.94}, "notes_on_the_results": {"notes": ["Band gap (r²SCAN0): 2.94 eV, indirect, from Γ to the zone-boundary point k = (0, 1, 0). The least direct gap is 2.99 eV, at Γ. Spin–orbit coupling, which is left out, may narrow this gap. In our tests on 257 tellurides, pooled over methods from PBE and r²SCAN to hybrids and G₀W₀, it took 0.2 eV off the gap in the median, and up to 0.6. r²SCAN+rVV10's own gap is 1.69 eV, and direct. Here k is in the reciprocal axes of the conventional cell."]}, "run_times": {"this_calculation": ["r²SCAN0 single point with band energies (12 atoms, 24 k-points, bands at 3 k-points): 5.8 min on 16 vCPUs (AMD EPYC)."]}}